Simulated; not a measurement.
{"formula": "C20H24N4O8", "space_group": "P-1", "property": "electric field gradients and quadrupole couplings", "method": {"name": "r²SCAN+rVV10", "program": "dft", "known_error": "In our tests on 74 crystals, 83 quadrupole couplings of various elements lay typically 10% from the measured ones, and within 25% four times in five, though small ones can be far off."}, "notes": ["The gradients are for atoms at rest. Vzz is the tensor's principal value of largest size. A coupling is the size of eQVzz/h, for the isotope's tabulated quadrupole moment Q (Stone, IAEA, INDC(NDS)-0833, 2021). A site's number counts its element's sites in the structure's order.", "Our tests had no ²H, and no ¹⁴N in a molecule. Where water or a CH₃, NH₃ or NH₄ group turns, a measured coupling is an average, and can be far smaller."], "caution": "Some of these results are doubtful; see the notes after them.", "values": {"sites": {"C1": {"Vzz_1e21_V_per_m2": 1.97, "asymmetry": 0.18}, "C2": {"Vzz_1e21_V_per_m2": 3.33, "asymmetry": 0.46}, "C3": {"Vzz_1e21_V_per_m2": 3.76, "asymmetry": 0.12}, "C4": {"Vzz_1e21_V_per_m2": -3.16, "asymmetry": 0.52}, "C5": {"Vzz_1e21_V_per_m2": 3.66, "asymmetry": 0.35}, "C6": {"Vzz_1e21_V_per_m2": 0.95, "asymmetry": 0.1}, "C7": {"Vzz_1e21_V_per_m2": 1.87, "asymmetry": 0.64}, "C8": {"Vzz_1e21_V_per_m2": 3.43, "asymmetry": 0.78}, "C9": {"Vzz_1e21_V_per_m2": 3.36, "asymmetry": 0.5}, "C10": {"Vzz_1e21_V_per_m2": -2.58, "asymmetry": 0.87}, "H1": {"Vzz_1e21_V_per_m2": 2.85, "asymmetry": 0.04, "isotope": "2H", "quadrupole_coupling_size_MHz": 0.197, "highest_NQR_line_MHz": 0.15}, "H2": {"Vzz_1e21_V_per_m2": 2.7, "asymmetry": 0.11, "isotope": "2H", "quadrupole_coupling_size_MHz": 0.186, "highest_NQR_line_MHz": 0.145}, "H3": {"Vzz_1e21_V_per_m2": 2.67, "asymmetry": 0.03, "isotope": "2H", "quadrupole_coupling_size_MHz": 0.185, "highest_NQR_line_MHz": 0.14}, "H4": {"Vzz_1e21_V_per_m2": 2.85, "asymmetry": 0.03, "isotope": "2H", "quadrupole_coupling_size_MHz": 0.197, "highest_NQR_line_MHz": 0.149}, "H5": {"Vzz_1e21_V_per_m2": 2.72, "asymmetry": 0.24, "isotope": "2H", "quadrupole_coupling_size_MHz": 0.188, "highest_NQR_line_MHz": 0.152}, "H6": {"Vzz_1e21_V_per_m2": 3.24, "asymmetry": 0.19, "isotope": "2H", "quadrupole_coupling_size_MHz": 0.224, "highest_NQR_line_MHz": 0.179}, "H7": {"Vzz_1e21_V_per_m2": 2.82, "asymmetry": 0.04, "isotope": "2H", "quadrupole_coupling_size_MHz": 0.195, "highest_NQR_line_MHz": 0.148}, "H8": {"Vzz_1e21_V_per_m2": 2.86, "asymmetry": 0.03, "isotope": "2H", "quadrupole_coupling_size_MHz": 0.198, "highest_NQR_line_MHz": 0.15}, "H9": {"Vzz_1e21_V_per_m2": 2.92, "asymmetry": 0.08, "isotope": "2H", "quadrupole_coupling_size_MHz": 0.202, "highest_NQR_line_MHz": 0.155}, "H10": {"Vzz_1e21_V_per_m2": 2.85, "asymmetry": 0.03, "isotope": "2H", "quadrupole_coupling_size_MHz": 0.197, "highest_NQR_line_MHz": 0.149}, "H11": {"Vzz_1e21_V_per_m2": 2.19, "asymmetry": 0.25, "isotope": "2H", "quadrupole_coupling_size_MHz": 0.152, "highest_NQR_line_MHz": 0.123}, "H12": {"Vzz_1e21_V_per_m2": 2.0, "asymmetry": 0.12, "isotope": "2H", "quadrupole_coupling_size_MHz": 0.138, "highest_NQR_line_MHz": 0.108}, "O1": {"Vzz_1e21_V_per_m2": -12.8, "asymmetry": 0.51, "isotope": "17O", "quadrupole_coupling_size_MHz": 7.92, "highest_NQR_line_MHz": 2.27}, "O2": {"Vzz_1e21_V_per_m2": -14.7, "asymmetry": 0.09, "isotope": "17O", "quadrupole_coupling_size_MHz": 9.1, "highest_NQR_line_MHz": 2.73}, "O3": {"Vzz_1e21_V_per_m2": -11.4, "asymmetry": 0.85, "isotope": "17O", "quadrupole_coupling_size_MHz": 7.03, "highest_NQR_line_MHz": 1.91}, "O4": {"Vzz_1e21_V_per_m2": 12.1, "asymmetry": 0.06, "isotope": "17O", "quadrupole_coupling_size_MHz": 7.51, "highest_NQR_line_MHz": 2.25}, "N1": {"Vzz_1e21_V_per_m2": -6.91, "asymmetry": 0.46, "Vzz_axis": "at 90° to the line to its nearest atom, an H", "isotope": "14N", "quadrupole_coupling_size_MHz": 3.41, "highest_NQR_line_MHz": 2.96}, "N2": {"Vzz_1e21_V_per_m2": 3.76, "asymmetry": 0.99, "isotope": "14N", "quadrupole_coupling_size_MHz": 1.86, "highest_NQR_line_MHz": 1.85}}}, "structure": {"cell": {"a": 3.851, "b": 9.318, "c": 13.91, "alpha": 93.47, "beta": 93.93, "gamma": 92.38}, "sites": [["C", "2i", 0.0047, 0.3973, 0.1649], ["C", "2i", 0.0741, 0.0194, 0.5439], ["C", "2i", 0.0939, 0.2767, 0.2168], ["C", "2i", 0.1339, 0.5291, 0.2035], ["C", "2i", 0.1725, 0.172, 0.5762], ["C", "2i", 0.2069, 0.6197, 0.9295], ["C", "2i", 0.3105, 0.2897, 0.2992], ["C", "2i", 0.436, 0.0848, 0.8778], ["C", "2i", 0.4442, 0.0075, 0.0442], ["C", "2i", 0.448, 0.4272, 0.3342], ["H", "2i", -0.0118, 0.1706, 0.1909], ["H", "2i", 0.0742, 0.6295, 0.1718], ["H", "2i", 0.0587, 0.6712, 0.9854], ["H", "2i", 0.1336, 0.9379, 0.5944], ["H", "2i", 0.2407, 0.4474, 0.5656], ["H", "2i", 0.2405, 0.6346, 0.5531], ["H", "2i", 0.2836, 0.5156, 0.9529], ["H", "2i", 0.2643, 0.0901, 0.0614], ["H", "2i", 0.381, 0.1973, 0.3385], ["H", "2i", 0.4416, 0.6877, 0.925], ["H", "2i", 0.452, 0.6433, 0.3105], ["H", "2i", 0.4376, 0.0963, 0.7384], ["O", "2i", 0.0835, 0.2703, 0.5237], ["O", "2i", 0.2726, 0.1926, 0.8917], ["O", "2i", 0.3516, 0.194, 0.6568], ["O", "2i", 0.5239, 0.0339, 0.7924], ["N", "2i", 0.3265, 0.5502, 0.5896], ["N", "2i", 0.3443, 0.5417, 0.286]], "relaxed_in": "r²SCAN+rVV10", "starting_structure": "a measured one from the Crystallography Open Database"}, "ground_state": {"method": "r²SCAN+rVV10", "program": "dft", "energy_above_hull_meV_per_atom": 167, "magnetic_order": "none"}, "notes_on_the_results": {"notes": ["By Löwdin's projections, N1's p orbital along the axis of Vzz holds 1.63 electrons, and the two across it 1.30 each on average; N2's p orbital along the axis of Vzz holds 1.18 electrons, and the two across it 1.40 each on average. These counts move charge from anions to cations, so they compare only between sites with like neighbours, and to about 0.03 electron. In our tests such counts followed large changes of a gradient, but not always those of about 10%.", "Where the asymmetry is near 1, Vzz's sign and axis say little.", "The remaining notes are on the crystal's structure and ground state.", "Its volume ends 5% smaller than in the measured structure from which it began. The calculation leaves out thermal and zero-point expansion.", "In our tests on crystals of molecules, so narrow a gap in r²SCAN+rVV10 was typically 25 to 40% narrower than HSE06's, which may itself be too narrow."]}, "run_times": {"this_property": ["r²SCAN+rVV10 single point with electric field gradients (56 atoms, 80 k-points): 25 s on 16 vCPUs (Intel Xeon).", "r²SCAN+rVV10 single point (56 atoms, 80 k-points): 18 s on 16 vCPUs (AMD EPYC).", "Together these used 11 vCPU-minutes."]}}